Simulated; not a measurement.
{"material": "amorphous Zr₀.₇Al₀.₃O₁.₃₅N₀.₃₄ on GaN", "family": "amorphous insulators on GaN and silicon carbide", "design": {"channel": "GaN", "host": "Zr", "guest": "Al", "share": 0.3, "nitrogen": 0.2}, "what": "one periodic stack of amorphous Zr₀.₇Al₀.₃O₁.₃₅N₀.₃₄ and GaN(0001), with two interfaces", "formula": "Al13Ga120Zr30H18N137O63", "method": "Quenched from the melt with the learned potential PET-MAD, and partly relaxed in r²SCAN with the channel's inner planes held. The barriers use this stack's line-up, HSE06 edges for the channel, and dielectric-dependent PBE0 edges for the vibrating glass. The channel is two mirrored halves, whose backs are capped with hydrogen and face each other across a gap.", "check_against_measurements": {"summary": "Barriers for holes were compared with 18 photoemission values from three groups, mostly of simple oxides on GaN. A change of insulator within one group's values was 0.63 eV off, against 1.03 eV for predicting no change, but among the metal oxides alone it was hardly better than predicting no change. Barriers for electrons failed the same check (1.6 eV off, no better than no change), and oxynitrides, the interface's own dipole and the other properties are unchecked.", "properties": {"barrier for holes": {"bar": "missed, with an error in a change of 0.63 eV, where 0.5 was allowed and predicting no change gives 1.03", "least_change_taken_as_resolved": "0.65 eV"}}, "failed": {"barrier for electrons": "an error in a change of 1.63 eV, against a bar of 0.50 and 1.60 for predicting no change"}}, "known_limit": "Against 12 measured cases on GaN and SiC, ten of this method's conduction edges were within about 0.8 eV, as often high as low. MgO's was about 3 eV too low, and that of an oxide of Al and Ti 1.5 eV too high. So a change in the barrier for electrons between insulators was no better than predicting none.", "caveats": ["By our own rule, a cell is partly crystallised if its cations' strongest Bragg peak is over half a perfect crystal's. Glassy ones have 0.15 to 0.4 of it, and some lie between.", "The hybrid's gaps of these glasses can miss those of real films by about 2 eV either way. Silica's is 9.9 eV against a measured 8.9 (Afanas'ev and Stesmans, 2000), and MgO's barriers on GaN are 2.3 eV for holes and 0.1 for electrons, against a measured 1.2 and 2.8 (Supardan and colleagues, 2019)."], "against_photoemission": "This very pair wasn't compared. In the check's ZrO₂ on GaN, the insulator's conduction edge over the channel's valence edge is 0.32 eV below one group's measured value, and the barrier for holes is 0.75 eV above one group's measured value. Nitrogen moves the valence edge, and this design may miss by another amount.", "quench_ps": 13.8, "partly_crystallised": false, "strongest_bragg_peak_of_the_cations": 0.254, "barriers_ev": {"electrons": 0.981, "holes": 0.347}, "r2scan_gap_at_one_k_point_ev": 1.82, "largest_force_left_ev_angstrom": 0.062, "structure_from_learned_potential": {"lattice_angstrom": [[9.567, 5.524, 0.0], [-9.567, 5.524, 0.0], [0.0, 0.0, 46.62]], "sites_fractional": [["Ga", 0.0103, 0.5082, 0.6017], ["Ga", 0.1746, 0.835, 0.6016], ["Ga", 0.0041, 0.9993, 0.6055], ["Ga", 0.1679, 0.3325, 0.6019], ["Ga", 0.3403, 0.6687, 0.6005], ["Ga", 0.3368, 0.1669, 0.6018], ["Ga", 0.508, 0.5007, 0.6015], ["Ga", 0.6706, 0.8353, 0.6017], ["Ga", 0.504, 0.0024, 0.6012], ["Ga", 0.6726, 0.3343, 0.6008], ["Ga", 0.84, 0.67, 0.6017], ["Ga", 0.8356, 0.1681, 0.602], ["N", 0.1746, 0.6704, 0.5871], ["N", 0.3365, 0.0013, 0.5877], ["N", 0.1664, 0.1645, 0.5885], ["N", 0.3388, 0.4988, 0.589], ["N", 0.5063, 0.8363, 0.5877], ["N", 0.5048, 0.3337, 0.5881], ["N", 0.6731, 0.6697, 0.588], ["N", 0.8394, 0.0012, 0.5892], ["N", 0.6713, 0.1691, 0.5872], ["N", 0.8401, 0.5038, 0.5884], ["N", 0.0057, 0.836, 0.5891], ["N", 0.0029, 0.3368, 0.5882], ["Ga", 0.1674, 0.6672, 0.5457], ["Ga", 0.3336, 0.0002, 0.5461], ["Ga", 0.1658, 0.1656, 0.5467], ["Ga", 0.3337, 0.4993, 0.5464], ["Ga", 0.5012, 0.8341, 0.546], ["Ga", 0.5003, 0.333, 0.5461], ["Ga", 0.6677, 0.6674, 0.5461], ["Ga", 0.8349, 0.0003, 0.5469], ["Ga", 0.6674, 0.1669, 0.5458], ["Ga", 0.8345, 0.5006, 0.5462], ["Ga", 0.0009, 0.8345, 0.5467], ["Ga", 0.0001, 0.3337, 0.5464], ["N", 0.0, 0.5, 0.5324], ["N", 0.1667, 0.8333, 0.5324], ["N", 0.0, 0.0, 0.5324], ["N", 0.1667, 0.3333, 0.5324], ["N", 0.3333, 0.6667, 0.5324], ["N", 0.3333, 0.1667, 0.5324], ["N", 0.5, 0.5, 0.5324], ["N", 0.6667, 0.8333, 0.5324], ["N", 0.5, 0.0, 0.5324], ["N", 0.6667, 0.3333, 0.5324], ["N", 0.8333, 0.6667, 0.5324], ["N", 0.8333, 0.1667, 0.5324], ["Ga", 0.0, 0.5, 0.4904], ["Ga", 0.1667, 0.8333, 0.4904], ["Ga", 0.0, 0.0, 0.4904], ["Ga", 0.1667, 0.3333, 0.4904], ["Ga", 0.3333, 0.6667, 0.4904], ["Ga", 0.3333, 0.1667, 0.4904], ["Ga", 0.5, 0.5, 0.4904], ["Ga", 0.6667, 0.8333, 0.4904], ["Ga", 0.5, 0.0, 0.4904], ["Ga", 0.6667, 0.3333, 0.4904], ["Ga", 0.8333, 0.6667, 0.4904], ["Ga", 0.8333, 0.1667, 0.4904], ["N", 0.1667, 0.6667, 0.4767], ["N", 0.3333, 1.0, 0.4767], ["N", 0.1667, 0.1667, 0.4767], ["N", 0.3333, 0.5, 0.4767], ["N", 0.5, 0.8333, 0.4767], ["N", 0.5, 0.3333, 0.4767], ["N", 0.6667, 0.6667, 0.4767], ["N", 0.8333, 1.0, 0.4767], ["N", 0.6667, 0.1667, 0.4767], ["N", 0.8333, 0.5, 0.4767], ["N", 0.0, 0.8333, 0.4767], ["N", 1.0, 0.3333, 0.4767], ["Ga", 0.1667, 0.6667, 0.4347], ["Ga", 0.3333, 1.0, 0.4347], ["Ga", 0.1667, 0.1667, 0.4347], ["Ga", 0.3333, 0.5, 0.4347], ["Ga", 0.5, 0.8333, 0.4347], ["Ga", 0.5, 0.3333, 0.4347], ["Ga", 0.6667, 0.6667, 0.4347], ["Ga", 0.8333, 1.0, 0.4347], ["Ga", 0.6667, 0.1667, 0.4347], ["Ga", 0.8333, 0.5, 0.4347], ["Ga", 0.0, 0.8333, 0.4347], ["Ga", 1.0, 0.3333, 0.4347], ["N", 0.0, 0.5, 0.421], ["N", 0.1667, 0.8333, 0.421], ["N", 0.0, 0.0, 0.421], ["N", 0.1667, 0.3333, 0.421], ["N", 0.3333, 0.6667, 0.421], ["N", 0.3333, 0.1667, 0.421], ["N", 0.5, 0.5, 0.421], ["N", 0.6667, 0.8333, 0.421], ["N", 0.5, 0.0, 0.421], ["N", 0.6667, 0.3333, 0.421], ["N", 0.8333, 0.6667, 0.421], ["N", 0.8333, 0.1667, 0.421], ["Ga", 0.0, 0.5, 0.379], ["Ga", 0.1667, 0.8333, 0.379], ["Ga", 0.0, 0.0, 0.379], ["Ga", 0.1667, 0.3333, 0.379], ["Ga", 0.3333, 0.6667, 0.379], ["Ga", 0.3333, 0.1667, 0.379], ["Ga", 0.5, 0.5, 0.379], ["Ga", 0.6667, 0.8333, 0.379], ["Ga", 0.5, 0.0, 0.379], ["Ga", 0.6667, 0.3333, 0.379], ["Ga", 0.8333, 0.6667, 0.379], ["Ga", 0.8333, 0.1667, 0.379], ["N", 0.1667, 0.6667, 0.3653], ["N", 0.3333, 1.0, 0.3653], ["N", 0.1667, 0.1667, 0.3653], ["N", 0.3333, 0.5, 0.3653], ["N", 0.5, 0.8333, 0.3653], ["N", 0.5, 0.3333, 0.3653], ["N", 0.6667, 0.6667, 0.3653], ["N", 0.8333, 1.0, 0.3653], ["N", 0.6667, 0.1667, 0.3653], ["N", 0.8333, 0.5, 0.3653], ["N", 0.0, 0.8333, 0.3653], ["N", 1.0, 0.3333, 0.3653], ["H", 0.3333, 1.0, 0.3434], ["H", 0.1667, 0.1667, 0.3434], ["H", 0.3333, 0.5, 0.3434], ["H", 0.5, 0.8333, 0.3434], ["H", 0.6667, 0.6667, 0.3434], ["H", 0.6667, 0.1667, 0.3434], ["H", 0.8333, 0.5, 0.3434], ["H", 0.0, 0.8333, 0.3434], ["H", 1.0, 0.3333, 0.3434], ["Ga", 0.0034, 0.5058, 0.0007], ["Ga", 0.167, 0.837, 0.9999], ["Ga", 0.004, 0.0032, 0.9987], ["Ga", 0.1695, 0.3364, 0.001], ["Ga", 0.3329, 0.6677, 0.0032], ["Ga", 0.3303, 0.1682, 0.0016], ["Ga", 0.4988, 0.5048, 0.9991], ["Ga", 0.6693, 0.8389, 0.9987], ["Ga", 0.502, 0.0053, 0.0019], ["Ga", 0.6645, 0.3359, 0.0028], ["Ga", 0.8319, 0.6682, 0.9985], ["Ga", 0.8371, 0.1705, 0.0008], ["N", 0.1666, 0.6716, 0.0148], ["N", 0.3335, 0.0014, 0.0143], ["N", 0.1667, 0.1696, 0.0148], ["N", 0.3345, 0.5017, 0.0149], ["N", 0.5029, 0.8374, 0.0131], ["N", 0.4976, 0.338, 0.0139], ["N", 0.6666, 0.6712, 0.0128], ["N", 0.8353, 0.0015, 0.0132], ["N", 0.6705, 0.1709, 0.0147], ["N", 0.8343, 0.5027, 0.0136], ["N", 0.9985, 0.8332, 0.0129], ["N", 0.0023, 0.3385, 0.0135], ["Ga", 0.1662, 0.6675, 0.0563], ["Ga", 0.3329, 0.9997, 0.0561], ["Ga", 0.1663, 0.1667, 0.0561], ["Ga", 0.3338, 0.4994, 0.0563], ["Ga", 0.5014, 0.834, 0.0558], ["Ga", 0.4992, 0.3343, 0.0559], ["Ga", 0.6668, 0.6673, 0.0551], ["Ga", 0.8338, 0.9996, 0.0553], ["Ga", 0.6677, 0.1673, 0.0564], ["Ga", 0.834, 0.5011, 0.0557], ["Ga", 0.9996, 0.8333, 0.0551], ["Ga", 0.0005, 0.3342, 0.0557], ["N", 0.0, 0.5, 0.0694], ["N", 0.1667, 0.8333, 0.0694], ["N", 0.0, 0.0, 0.0694], ["N", 0.1667, 0.3333, 0.0694], ["N", 0.3333, 0.6667, 0.0694], ["N", 0.3333, 0.1667, 0.0694], ["N", 0.5, 0.5, 0.0694], ["N", 0.6667, 0.8333, 0.0694], ["N", 0.5, 0.0, 0.0694], ["N", 0.6667, 0.3333, 0.0694], ["N", 0.8333, 0.6667, 0.0694], ["N", 0.8333, 0.1667, 0.0694], ["Ga", 0.0, 0.5, 0.1114], ["Ga", 0.1667, 0.8333, 0.1114], ["Ga", 0.0, 0.0, 0.1114], ["Ga", 0.1667, 0.3333, 0.1114], ["Ga", 0.3333, 0.6667, 0.1114], ["Ga", 0.3333, 0.1667, 0.1114], ["Ga", 0.5, 0.5, 0.1114], ["Ga", 0.6667, 0.8333, 0.1114], ["Ga", 0.5, 0.0, 0.1114], ["Ga", 0.6667, 0.3333, 0.1114], ["Ga", 0.8333, 0.6667, 0.1114], ["Ga", 0.8333, 0.1667, 0.1114], ["N", 0.1667, 0.6667, 0.1251], ["N", 0.3333, 1.0, 0.1251], ["N", 0.1667, 0.1667, 0.1251], ["N", 0.3333, 0.5, 0.1251], ["N", 0.5, 0.8333, 0.1251], ["N", 0.5, 0.3333, 0.1251], ["N", 0.6667, 0.6667, 0.1251], ["N", 0.8333, 1.0, 0.1251], ["N", 0.6667, 0.1667, 0.1251], ["N", 0.8333, 0.5, 0.1251], ["N", 0.0, 0.8333, 0.1251], ["N", 1.0, 0.3333, 0.1251], ["Ga", 0.1667, 0.6667, 0.1671], ["Ga", 0.3333, 1.0, 0.1671], ["Ga", 0.1667, 0.1667, 0.1671], ["Ga", 0.3333, 0.5, 0.1671], ["Ga", 0.5, 0.8333, 0.1671], ["Ga", 0.5, 0.3333, 0.1671], ["Ga", 0.6667, 0.6667, 0.1671], ["Ga", 0.8333, 1.0, 0.1671], ["Ga", 0.6667, 0.1667, 0.1671], ["Ga", 0.8333, 0.5, 0.1671], ["Ga", 0.0, 0.8333, 0.1671], ["Ga", 1.0, 0.3333, 0.1671], ["N", 0.0, 0.5, 0.1809], ["N", 0.1667, 0.8333, 0.1809], ["N", 0.0, 0.0, 0.1809], ["N", 0.1667, 0.3333, 0.1809], ["N", 0.3333, 0.6667, 0.1809], ["N", 0.3333, 0.1667, 0.1809], ["N", 0.5, 0.5, 0.1809], ["N", 0.6667, 0.8333, 0.1809], ["N", 0.5, 0.0, 0.1809], ["N", 0.6667, 0.3333, 0.1809], ["N", 0.8333, 0.6667, 0.1809], ["N", 0.8333, 0.1667, 0.1809], ["Ga", 0.0, 0.5, 0.2228], ["Ga", 0.1667, 0.8333, 0.2228], ["Ga", 0.0, 0.0, 0.2228], ["Ga", 0.1667, 0.3333, 0.2228], ["Ga", 0.3333, 0.6667, 0.2228], ["Ga", 0.3333, 0.1667, 0.2228], ["Ga", 0.5, 0.5, 0.2228], ["Ga", 0.6667, 0.8333, 0.2228], ["Ga", 0.5, 0.0, 0.2228], ["Ga", 0.6667, 0.3333, 0.2228], ["Ga", 0.8333, 0.6667, 0.2228], ["Ga", 0.8333, 0.1667, 0.2228], ["N", 0.1667, 0.6667, 0.2366], ["N", 0.3333, 1.0, 0.2366], ["N", 0.1667, 0.1667, 0.2366], ["N", 0.3333, 0.5, 0.2366], ["N", 0.5, 0.8333, 0.2366], ["N", 0.5, 0.3333, 0.2366], ["N", 0.6667, 0.6667, 0.2366], ["N", 0.8333, 1.0, 0.2366], ["N", 0.6667, 0.1667, 0.2366], ["N", 0.8333, 0.5, 0.2366], ["N", 0.0, 0.8333, 0.2366], ["N", 1.0, 0.3333, 0.2366], ["H", 0.3333, 1.0, 0.2584], ["H", 0.1667, 0.1667, 0.2584], ["H", 0.3333, 0.5, 0.2584], ["H", 0.5, 0.8333, 0.2584], ["H", 0.6667, 0.6667, 0.2584], ["H", 0.6667, 0.1667, 0.2584], ["H", 0.8333, 0.5, 0.2584], ["H", 0.0, 0.8333, 0.2584], ["H", 1.0, 0.3333, 0.2584], ["Zr", 0.5766, 0.6664, 0.6708], ["N", 0.6561, 0.5217, 0.6939], ["O", 0.1766, 0.8336, 0.9592], ["O", 0.7718, 0.3912, 0.8594], ["Zr", 0.5408, 0.8638, 0.715], ["O", 0.9498, 0.5919, 0.9043], ["O", 0.1493, 0.5127, 0.6913], ["O", 0.156, 0.3494, 0.9075], ["O", 0.8071, 0.7651, 0.8997], ["O", 0.6949, 0.2121, 0.7558], ["Zr", 0.8189, 0.4864, 0.9394], ["Al", 0.0136, 0.8144, 0.6578], ["N", 0.7541, 0.9944, 0.747], ["N", 0.6586, 0.8511, 0.8672], ["Zr", 0.6179, 0.7343, 0.8285], ["N", 0.1007, 0.5001, 0.8554], ["Al", 0.38, 0.9801, 0.8878], ["O", 0.9349, 0.578, 0.7385], ["Zr", 0.2355, 0.6986, 0.6672], ["O", 0.3628, 0.4223, 0.7414], ["O", 0.1605, 0.8134, 0.6415], ["O", 0.6278, 0.8585, 0.7997], ["O", 0.6912, 0.5905, 0.8421], ["Al", 0.5176, 0.5462, 0.759], ["O", 0.4613, 0.1199, 0.8604], ["Al", 0.5012, 0.1777, 0.9478], ["O", 0.5478, 0.29, 0.8014], ["O", 0.8278, 0.3218, 0.6912], ["N", 0.1697, 0.0413, 0.8165], ["O", 0.6458, 0.3305, 0.9627], ["Zr", 0.1777, 0.38, 0.7159], ["O", 0.6906, 0.354, 0.6412], ["Al", 0.5816, 0.2778, 0.7641], ["O", 0.224, 0.0949, 0.7023], ["Zr", 0.1357, 0.6833, 0.8789], ["Zr", 0.4621, 0.3392, 0.7113], ["O", 0.0007, 0.7474, 0.8535], ["O", 0.4228, 0.1823, 0.7455], ["N", 0.4139, 0.966, 0.7986], ["Zr", 0.7222, 0.5335, 0.8006], ["O", 0.8515, 0.6649, 0.6437], ["N", 0.0249, 0.347, 0.744], ["N", 0.203, 0.6382, 0.7859], ["Zr", 0.0205, 0.1693, 0.9362], ["O", 0.3601, 0.8708, 0.6944], ["O", 0.3544, 0.6798, 0.6397], ["Zr", 0.8634, 0.9614, 0.8778], ["O", 0.2259, 0.3336, 0.8446], ["O", 0.4845, 0.6217, 0.9088], ["N", 0.8234, 0.165, 0.6427], ["Zr", 0.1799, 0.1728, 0.6647], ["O", 0.4175, 0.6423, 0.8429], ["Al", 0.761, 0.8379, 0.7355], ["O", 0.2978, 0.648, 0.9645], ["O", 0.7343, 0.1446, 0.8153], ["Zr", 0.1822, 0.0057, 0.9328], ["O", 0.2037, 0.8869, 0.9014], ["Zr", 0.6246, 0.0173, 0.7813], ["Zr", 0.9819, 0.3477, 0.6632], ["Al", 0.0274, 0.7609, 0.7292], ["O", 0.4223, 0.1347, 0.9132], ["O", 0.5103, 0.9433, 0.9049], ["O", 0.6749, 0.8308, 0.6424], ["O", 0.6657, 0.8487, 0.9563], ["Zr", 0.3039, 0.513, 0.9336], ["O", 0.8821, 0.7278, 0.8002], ["Zr", 0.0742, 0.1687, 0.8232], ["O", 0.0463, 0.5298, 0.6414], ["O", 0.7, 0.2315, 0.9171], ["N", 0.0054, 0.199, 0.6935], ["O", 0.5603, 0.5219, 0.6405], ["Zr", 0.0126, 0.4874, 0.7687], ["O", 0.7256, 0.8282, 0.6966], ["Zr", 0.6362, 0.1654, 0.6662], ["O", 0.4485, 0.9004, 0.7485], ["Zr", 0.3854, 0.1046, 0.8179], ["O", 0.8659, 0.7596, 0.7353], ["O", 0.9159, 0.9493, 0.8362], ["O", 0.1377, 0.3105, 0.6413], ["Zr", 0.4576, 0.757, 0.8815], ["O", 0.3407, 0.152, 0.9621], ["Al", 0.116, 0.3505, 0.8714], ["O", 0.1869, 0.857, 0.748], ["Al", 0.0089, 0.8624, 0.8233], ["O", 0.5091, 0.0265, 0.6395], ["O", 0.0756, 0.0646, 0.9045], ["Al", 0.299, 0.8255, 0.7731], ["N", 0.7955, 0.6356, 0.9582], ["O", 0.8463, 0.1613, 0.9609], ["O", 0.4863, 0.5341, 0.9595], ["Zr", 0.3311, 0.0141, 0.7168], ["N", 0.0412, 0.0262, 0.9595], ["Zr", 0.6614, 0.6795, 0.9356], ["O", 0.3216, 0.1757, 0.6403], ["O", 0.5016, 0.1892, 0.6942], ["Al", 0.769, 0.5682, 0.7269], ["Al", 0.1752, 0.6812, 0.9457], ["O", 0.327, 0.3622, 0.6873], ["O", 0.6665, 0.4673, 0.9061], ["Zr", 0.6129, 0.2789, 0.8859], ["Zr", 0.8185, 0.6171, 0.8754], ["O", 0.8362, 0.0661, 0.9106], ["O", 0.5858, 0.7086, 0.7425], ["N", 0.2397, 0.6434, 0.9117], ["N", 0.638, 0.4652, 0.7543], ["N", 0.0484, 0.3351, 0.8049], ["Zr", 0.8338, 0.1897, 0.7247], ["O", 0.1723, 0.3418, 0.9612], ["O", 0.9615, 0.1924, 0.8589], ["N", 0.9996, 0.9759, 0.6487], ["O", 0.8581, 0.4486, 0.7998], ["N", 0.6785, 0.0401, 0.6932], ["Zr", 0.8792, 0.3197, 0.8296], ["Zr", 0.8259, 0.0084, 0.6669], ["Zr", 0.2237, 0.5216, 0.8202], ["O", 0.5285, 0.0428, 0.9623], ["O", 0.0082, 0.5357, 0.96], ["O", 0.551, 0.5716, 0.7962], ["Zr", 0.6723, 0.0342, 0.9344], ["Al", 0.7024, 0.504, 0.6562], ["O", 0.3294, 0.8277, 0.8635], ["O", 0.434, 0.6809, 0.6922], ["O", 0.0581, 0.7824, 0.6926]]}, "structure_after_r2scan": {"lattice_angstrom": [[9.567, 5.524, 0.0], [-9.567, 5.524, 0.0], [0.0, 0.0, 46.62]], "sites_fractional": [["Ga", 0.007, 0.5046, 0.6016], ["Ga", 0.1715, 0.8322, 0.6011], ["Ga", 0.001, 0.9947, 0.6053], ["Ga", 0.1654, 0.3285, 0.6024], ["Ga", 0.3369, 0.667, 0.6009], ["Ga", 0.3339, 0.1643, 0.6012], ["Ga", 0.5059, 0.4976, 0.6018], ["Ga", 0.6684, 0.8326, 0.6017], ["Ga", 0.5012, 0.9994, 0.601], ["Ga", 0.6699, 0.3306, 0.6005], ["Ga", 0.8365, 0.6664, 0.6014], ["Ga", 0.8334, 0.165, 0.6022], ["N", 0.1714, 0.6673, 0.5869], ["N", 0.3341, 0.9986, 0.5875], ["N", 0.1637, 0.1616, 0.5882], ["N", 0.3367, 0.4967, 0.5895], ["N", 0.5039, 0.8335, 0.5877], ["N", 0.5028, 0.3314, 0.5879], ["N", 0.6703, 0.6668, 0.588], ["N", 0.8371, 0.9984, 0.589], ["N", 0.6692, 0.1661, 0.5871], ["N", 0.8373, 0.5007, 0.5882], ["N", 0.0024, 0.832, 0.5886], ["N", 0.0012, 0.3342, 0.5883], ["Ga", 0.1671, 0.6668, 0.5457], ["Ga", 0.3334, 0.9999, 0.546], ["Ga", 0.1653, 0.1654, 0.5467], ["Ga", 0.3335, 0.4991, 0.5468], ["Ga", 0.5008, 0.8338, 0.5461], ["Ga", 0.5001, 0.3329, 0.5461], ["Ga", 0.6673, 0.667, 0.5462], ["Ga", 0.8347, 0.0001, 0.5469], ["Ga", 0.6673, 0.1666, 0.5459], ["Ga", 0.8342, 0.5003, 0.5462], ["Ga", 0.0004, 0.8341, 0.5466], ["Ga", 0.0, 0.3334, 0.5466], ["N", 0.0, 0.5, 0.5324], ["N", 0.1667, 0.8333, 0.5324], ["N", 0.0, 0.0, 0.5324], ["N", 0.1667, 0.3333, 0.5324], ["N", 0.3333, 0.6667, 0.5324], ["N", 0.3333, 0.1667, 0.5324], ["N", 0.5, 0.5, 0.5324], ["N", 0.6667, 0.8333, 0.5324], ["N", 0.5, 0.0, 0.5324], ["N", 0.6667, 0.3333, 0.5324], ["N", 0.8333, 0.6667, 0.5324], ["N", 0.8333, 0.1667, 0.5324], ["Ga", 0.0, 0.5, 0.4904], ["Ga", 0.1667, 0.8333, 0.4904], ["Ga", 0.0, 0.0, 0.4904], ["Ga", 0.1667, 0.3333, 0.4904], ["Ga", 0.3333, 0.6667, 0.4904], ["Ga", 0.3333, 0.1667, 0.4904], ["Ga", 0.5, 0.5, 0.4904], ["Ga", 0.6667, 0.8333, 0.4904], ["Ga", 0.5, 0.0, 0.4904], ["Ga", 0.6667, 0.3333, 0.4904], ["Ga", 0.8333, 0.6667, 0.4904], ["Ga", 0.8333, 0.1667, 0.4904], ["N", 0.1667, 0.6667, 0.4767], ["N", 0.3333, 1.0, 0.4767], ["N", 0.1667, 0.1667, 0.4767], ["N", 0.3333, 0.5, 0.4767], ["N", 0.5, 0.8333, 0.4767], ["N", 0.5, 0.3333, 0.4767], ["N", 0.6667, 0.6667, 0.4767], ["N", 0.8333, 1.0, 0.4767], ["N", 0.6667, 0.1667, 0.4767], ["N", 0.8333, 0.5, 0.4767], ["N", 0.0, 0.8333, 0.4767], ["N", 1.0, 0.3333, 0.4767], ["Ga", 0.1667, 0.6667, 0.4347], ["Ga", 0.3333, 1.0, 0.4347], ["Ga", 0.1667, 0.1667, 0.4347], ["Ga", 0.3333, 0.5, 0.4347], ["Ga", 0.5, 0.8333, 0.4347], ["Ga", 0.5, 0.3333, 0.4347], ["Ga", 0.6667, 0.6667, 0.4347], ["Ga", 0.8333, 1.0, 0.4347], ["Ga", 0.6667, 0.1667, 0.4347], ["Ga", 0.8333, 0.5, 0.4347], ["Ga", 0.0, 0.8333, 0.4347], ["Ga", 1.0, 0.3333, 0.4347], ["N", 0.0, 0.5, 0.421], ["N", 0.1667, 0.8333, 0.421], ["N", 0.0, 0.0, 0.421], ["N", 0.1667, 0.3333, 0.421], ["N", 0.3333, 0.6667, 0.421], ["N", 0.3333, 0.1667, 0.421], ["N", 0.5, 0.5, 0.421], ["N", 0.6667, 0.8333, 0.421], ["N", 0.5, 0.0, 0.421], ["N", 0.6667, 0.3333, 0.421], ["N", 0.8333, 0.6667, 0.421], ["N", 0.8333, 0.1667, 0.421], ["Ga", 0.0, 0.5, 0.379], ["Ga", 0.1667, 0.8333, 0.379], ["Ga", 0.0, 0.0, 0.379], ["Ga", 0.1667, 0.3333, 0.379], ["Ga", 0.3333, 0.6667, 0.379], ["Ga", 0.3333, 0.1667, 0.379], ["Ga", 0.5, 0.5, 0.379], ["Ga", 0.6667, 0.8333, 0.379], ["Ga", 0.5, 0.0, 0.379], ["Ga", 0.6667, 0.3333, 0.379], ["Ga", 0.8333, 0.6667, 0.379], ["Ga", 0.8333, 0.1667, 0.379], ["N", 0.1667, 0.6667, 0.3653], ["N", 0.3333, 1.0, 0.3653], ["N", 0.1667, 0.1667, 0.3653], ["N", 0.3333, 0.5, 0.3653], ["N", 0.5, 0.8333, 0.3653], ["N", 0.5, 0.3333, 0.3653], ["N", 0.6667, 0.6667, 0.3653], ["N", 0.8333, 1.0, 0.3653], ["N", 0.6667, 0.1667, 0.3653], ["N", 0.8333, 0.5, 0.3653], ["N", 0.0, 0.8333, 0.3653], ["N", 1.0, 0.3333, 0.3653], ["H", 0.3333, 1.0, 0.3434], ["H", 0.1667, 0.1667, 0.3434], ["H", 0.3333, 0.5, 0.3434], ["H", 0.5, 0.8333, 0.3434], ["H", 0.6667, 0.6667, 0.3434], ["H", 0.6667, 0.1667, 0.3434], ["H", 0.8333, 0.5, 0.3434], ["H", 0.0, 0.8333, 0.3434], ["H", 1.0, 0.3333, 0.3434], ["Ga", 0.9996, 0.5034, 0.0005], ["Ga", 0.164, 0.8349, 0.9997], ["Ga", 0.0017, 0.0019, 0.9983], ["Ga", 0.1657, 0.3344, 0.0007], ["Ga", 0.3294, 0.6656, 0.0025], ["Ga", 0.3282, 0.1668, 0.0009], ["Ga", 0.4951, 0.5025, 0.9989], ["Ga", 0.6659, 0.8368, 0.9985], ["Ga", 0.4983, 0.0031, 0.0016], ["Ga", 0.661, 0.3335, 0.0027], ["Ga", 0.8282, 0.6659, 0.9977], ["Ga", 0.8332, 0.168, 0.0002], ["N", 0.1635, 0.6693, 0.0146], ["N", 0.3305, 0.9998, 0.0143], ["N", 0.165, 0.1687, 0.0146], ["N", 0.3311, 0.5001, 0.0147], ["N", 0.4996, 0.8353, 0.013], ["N", 0.4948, 0.3365, 0.0139], ["N", 0.6634, 0.6695, 0.0127], ["N", 0.8323, 0.9997, 0.013], ["N", 0.6671, 0.1685, 0.0146], ["N", 0.831, 0.5008, 0.0136], ["N", 0.9956, 0.8313, 0.0127], ["N", 0.9985, 0.3361, 0.0135], ["Ga", 0.1658, 0.6673, 0.0561], ["Ga", 0.3325, 0.9996, 0.0559], ["Ga", 0.1662, 0.1667, 0.0558], ["Ga", 0.3333, 0.4993, 0.056], ["Ga", 0.5009, 0.8338, 0.0556], ["Ga", 0.4986, 0.3341, 0.0558], ["Ga", 0.6665, 0.6672, 0.0549], ["Ga", 0.8335, 0.9995, 0.0551], ["Ga", 0.6674, 0.167, 0.0562], ["Ga", 0.8336, 0.501, 0.0556], ["Ga", 0.999, 0.8329, 0.0549], ["Ga", 0.9999, 0.3338, 0.0556], ["N", 0.0, 0.5, 0.0694], ["N", 0.1667, 0.8333, 0.0694], ["N", 0.0, 0.0, 0.0694], ["N", 0.1667, 0.3333, 0.0694], ["N", 0.3333, 0.6667, 0.0694], ["N", 0.3333, 0.1667, 0.0694], ["N", 0.5, 0.5, 0.0694], ["N", 0.6667, 0.8333, 0.0694], ["N", 0.5, 0.0, 0.0694], ["N", 0.6667, 0.3333, 0.0694], ["N", 0.8333, 0.6667, 0.0694], ["N", 0.8333, 0.1667, 0.0694], ["Ga", 0.0, 0.5, 0.1114], ["Ga", 0.1667, 0.8333, 0.1114], ["Ga", 0.0, 0.0, 0.1114], ["Ga", 0.1667, 0.3333, 0.1114], ["Ga", 0.3333, 0.6667, 0.1114], ["Ga", 0.3333, 0.1667, 0.1114], ["Ga", 0.5, 0.5, 0.1114], ["Ga", 0.6667, 0.8333, 0.1114], ["Ga", 0.5, 0.0, 0.1114], ["Ga", 0.6667, 0.3333, 0.1114], ["Ga", 0.8333, 0.6667, 0.1114], ["Ga", 0.8333, 0.1667, 0.1114], ["N", 0.1667, 0.6667, 0.1251], ["N", 0.3333, 1.0, 0.1251], ["N", 0.1667, 0.1667, 0.1251], ["N", 0.3333, 0.5, 0.1251], ["N", 0.5, 0.8333, 0.1251], ["N", 0.5, 0.3333, 0.1251], ["N", 0.6667, 0.6667, 0.1251], ["N", 0.8333, 1.0, 0.1251], ["N", 0.6667, 0.1667, 0.1251], ["N", 0.8333, 0.5, 0.1251], ["N", 0.0, 0.8333, 0.1251], ["N", 1.0, 0.3333, 0.1251], ["Ga", 0.1667, 0.6667, 0.1671], ["Ga", 0.3333, 1.0, 0.1671], ["Ga", 0.1667, 0.1667, 0.1671], ["Ga", 0.3333, 0.5, 0.1671], ["Ga", 0.5, 0.8333, 0.1671], ["Ga", 0.5, 0.3333, 0.1671], ["Ga", 0.6667, 0.6667, 0.1671], ["Ga", 0.8333, 1.0, 0.1671], ["Ga", 0.6667, 0.1667, 0.1671], ["Ga", 0.8333, 0.5, 0.1671], ["Ga", 0.0, 0.8333, 0.1671], ["Ga", 1.0, 0.3333, 0.1671], ["N", 0.0, 0.5, 0.1809], ["N", 0.1667, 0.8333, 0.1809], ["N", 0.0, 0.0, 0.1809], ["N", 0.1667, 0.3333, 0.1809], ["N", 0.3333, 0.6667, 0.1809], ["N", 0.3333, 0.1667, 0.1809], ["N", 0.5, 0.5, 0.1809], ["N", 0.6667, 0.8333, 0.1809], ["N", 0.5, 0.0, 0.1809], ["N", 0.6667, 0.3333, 0.1809], ["N", 0.8333, 0.6667, 0.1809], ["N", 0.8333, 0.1667, 0.1809], ["Ga", 0.0, 0.5, 0.2228], ["Ga", 0.1667, 0.8333, 0.2228], ["Ga", 0.0, 0.0, 0.2228], ["Ga", 0.1667, 0.3333, 0.2228], ["Ga", 0.3333, 0.6667, 0.2228], ["Ga", 0.3333, 0.1667, 0.2228], ["Ga", 0.5, 0.5, 0.2228], ["Ga", 0.6667, 0.8333, 0.2228], ["Ga", 0.5, 0.0, 0.2228], ["Ga", 0.6667, 0.3333, 0.2228], ["Ga", 0.8333, 0.6667, 0.2228], ["Ga", 0.8333, 0.1667, 0.2228], ["N", 0.1667, 0.6667, 0.2366], ["N", 0.3333, 1.0, 0.2366], ["N", 0.1667, 0.1667, 0.2366], ["N", 0.3333, 0.5, 0.2366], ["N", 0.5, 0.8333, 0.2366], ["N", 0.5, 0.3333, 0.2366], ["N", 0.6667, 0.6667, 0.2366], ["N", 0.8333, 1.0, 0.2366], ["N", 0.6667, 0.1667, 0.2366], ["N", 0.8333, 0.5, 0.2366], ["N", 0.0, 0.8333, 0.2366], ["N", 1.0, 0.3333, 0.2366], ["H", 0.3333, 1.0, 0.2584], ["H", 0.1667, 0.1667, 0.2584], ["H", 0.3333, 0.5, 0.2584], ["H", 0.5, 0.8333, 0.2584], ["H", 0.6667, 0.6667, 0.2584], ["H", 0.6667, 0.1667, 0.2584], ["H", 0.8333, 0.5, 0.2584], ["H", 0.0, 0.8333, 0.2584], ["H", 1.0, 0.3333, 0.2584], ["Zr", 0.5917, 0.6655, 0.6709], ["N", 0.6614, 0.5166, 0.694], ["O", 0.1705, 0.8284, 0.9592], ["O", 0.7597, 0.3766, 0.86], ["Zr", 0.5406, 0.8505, 0.7151], ["O", 0.9384, 0.5791, 0.904], ["O", 0.15, 0.5033, 0.6908], ["O", 0.1528, 0.3414, 0.9069], ["O", 0.7998, 0.7594, 0.8997], ["O", 0.6871, 0.2008, 0.7556], ["Zr", 0.8113, 0.4791, 0.9395], ["Al", 0.0073, 0.8054, 0.6579], ["N", 0.7492, 0.9858, 0.7461], ["N", 0.651, 0.8426, 0.8668], ["Zr", 0.6105, 0.7226, 0.8283], ["N", 0.0928, 0.4901, 0.8549], ["Al", 0.3678, 0.9695, 0.8878], ["O", 0.934, 0.5681, 0.739], ["Zr", 0.2194, 0.6928, 0.6675], ["O", 0.3626, 0.4221, 0.7415], ["O", 0.154, 0.8096, 0.6406], ["O", 0.6322, 0.8519, 0.7995], ["O", 0.6828, 0.5788, 0.8425], ["Al", 0.5167, 0.5413, 0.7594], ["O", 0.4489, 0.109, 0.8603], ["Al", 0.4995, 0.1721, 0.9466], ["O", 0.5405, 0.2804, 0.8014], ["O", 0.8236, 0.313, 0.6911], ["N", 0.161, 0.0302, 0.8155], ["O", 0.6402, 0.3254, 0.963], ["Zr", 0.1763, 0.3722, 0.7163], ["O", 0.6881, 0.3456, 0.6408], ["Al", 0.576, 0.2681, 0.7646], ["O", 0.1945, 0.0394, 0.6992], ["Zr", 0.1246, 0.6702, 0.8784], ["Zr", 0.472, 0.3409, 0.7123], ["O", 0.9904, 0.7355, 0.8534], ["O", 0.4196, 0.1792, 0.7446], ["N", 0.4084, 0.9591, 0.7974], ["Zr", 0.7165, 0.5222, 0.8012], ["O", 0.8458, 0.6583, 0.6431], ["N", 0.0201, 0.3373, 0.7435], ["N", 0.1988, 0.6263, 0.7856], ["Zr", 0.0133, 0.1642, 0.9359], ["O", 0.3568, 0.8573, 0.6948], ["O", 0.3399, 0.6814, 0.6398], ["Zr", 0.8562, 0.9559, 0.8781], ["O", 0.2205, 0.3246, 0.8443], ["O", 0.4759, 0.615, 0.9085], ["N", 0.8213, 0.1604, 0.6428], ["Zr", 0.1745, 0.1573, 0.665], ["O", 0.4108, 0.6359, 0.8426], ["Al", 0.7673, 0.8343, 0.7357], ["O", 0.2928, 0.6449, 0.9641], ["O", 0.728, 0.136, 0.8152], ["Zr", 0.178, 0.0001, 0.9325], ["O", 0.1916, 0.8767, 0.9015], ["Zr", 0.6213, 0.0067, 0.7811], ["Zr", 0.981, 0.3417, 0.6635], ["Al", 0.0301, 0.7495, 0.7279], ["O", 0.4069, 0.1225, 0.913], ["O", 0.5004, 0.9348, 0.9047], ["O", 0.6747, 0.8268, 0.6419], ["O", 0.6589, 0.8423, 0.9561], ["Zr", 0.2956, 0.5064, 0.9333], ["O", 0.8717, 0.7181, 0.8005], ["Zr", 0.0701, 0.159, 0.8233], ["O", 0.0367, 0.5203, 0.6412], ["O", 0.6757, 0.2189, 0.9181], ["N", 0.0008, 0.1892, 0.6931], ["O", 0.5592, 0.5138, 0.6408], ["Zr", 0.0075, 0.4741, 0.7693], ["O", 0.7367, 0.8273, 0.6967], ["Zr", 0.6329, 0.1577, 0.6662], ["O", 0.4483, 0.8807, 0.7493], ["Zr", 0.3772, 0.0939, 0.8174], ["O", 0.8727, 0.7557, 0.7347], ["O", 0.9133, 0.9423, 0.8372], ["O", 0.1341, 0.3002, 0.6414], ["Zr", 0.4502, 0.7497, 0.8809], ["O", 0.3395, 0.1484, 0.9618], ["Al", 0.1108, 0.3423, 0.8711], ["O", 0.1889, 0.8457, 0.7465], ["Al", 0.0004, 0.8519, 0.8234], ["O", 0.5061, 0.0229, 0.6391], ["O", 0.0665, 0.0566, 0.9046], ["Al", 0.2961, 0.814, 0.7726], ["N", 0.7901, 0.631, 0.9577], ["O", 0.8385, 0.156, 0.9605], ["O", 0.4795, 0.5281, 0.9595], ["Zr", 0.3316, 0.0065, 0.7159], ["N", 0.0351, 0.0222, 0.9591], ["Zr", 0.6528, 0.6716, 0.9354], ["O", 0.3157, 0.1688, 0.6396], ["O", 0.4932, 0.1845, 0.6929], ["Al", 0.772, 0.5635, 0.7277], ["Al", 0.1683, 0.6756, 0.9456], ["O", 0.3152, 0.3296, 0.6902], ["O", 0.6562, 0.4614, 0.9063], ["Zr", 0.5976, 0.2706, 0.8854], ["Zr", 0.8089, 0.61, 0.8759], ["O", 0.8284, 0.0662, 0.9098], ["O", 0.5937, 0.7019, 0.7423], ["N", 0.2269, 0.6317, 0.9116], ["N", 0.636, 0.4577, 0.7543], ["N", 0.0417, 0.3271, 0.8042], ["Zr", 0.8297, 0.1808, 0.7246], ["O", 0.1628, 0.3377, 0.9611], ["O", 0.9565, 0.1848, 0.8586], ["N", 0.9934, 0.9665, 0.6478], ["O", 0.8511, 0.4386, 0.8002], ["N", 0.6733, 0.0302, 0.6928], ["Zr", 0.8719, 0.3098, 0.83], ["Zr", 0.8266, 0.0052, 0.6671], ["Zr", 0.2173, 0.5108, 0.8198], ["O", 0.5216, 0.0353, 0.962], ["O", 0.0009, 0.5308, 0.9599], ["O", 0.543, 0.5604, 0.7966], ["Zr", 0.6627, 0.0231, 0.9341], ["Al", 0.7026, 0.495, 0.6563], ["O", 0.3184, 0.8176, 0.8636], ["O", 0.445, 0.6685, 0.692], ["O", 0.0455, 0.7456, 0.6906]]}, "definitions": "The barrier for holes is the channel's valence edge less the insulator's, and that for electrons is the insulator's conduction edge less the channel's. By our own rule, the glass's valence edge passes over one filled level for every 20 anions, which in oxides usually puts it 0.2 to 0.7 eV under the highest, and with nitrogen can put it further. Its conduction edge passes over up to as many empty levels that are spread over fewer than ten atoms.", "run_times": ["r²SCAN and HSE06 on the channel's crystal (4 atoms): 11 s on 16 vCPUs (Intel Xeon).", "melt, quench and vibrations of the glass with PET-MAD, 6 runs (107 atoms): 2,417 to 2,640 s each on 4 vCPUs (AMD EPYC).", "r²SCAN relaxation of the glass in the DFT code, 6 runs (107 atoms): 113 to 660 s each on 16 vCPUs (AMD EPYC, Intel Xeon).", "levels of the glass in the DFT code, once with HSE06 and twice with dielectric-dependent PBE0, 6 runs (107 atoms): 195 to 396 s each on 16 vCPUs (AMD EPYC).", "melt and quench of the insulator on the channel with PET-MAD, 10 runs (291 atoms): 698 to 1,657 s each on 16 vCPUs (AMD EPYC, Intel Xeon).", "r²SCAN relaxation of the stack in the DFT code, 10 runs (381 atoms): 311 to 2,048 s each on 16 vCPUs (AMD EPYC, Intel Xeon)."]}